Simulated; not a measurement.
{"material": "amorphous Ta₅₀Ba₃₀Al₂₀ oxide", "nominal_atomic_percent": {"Al": 7.02, "Ba": 10.53, "O": 64.91, "Ta": 17.54}, "how_its_cells_were_made": "The learned potential PET-MAD-S 1.6 cooled 6 melts of about 98 atoms (starting temperature 4300 to 4500 K) at 95 to 99 K/ps, with its pressure corrected to DFT's, to 45% of their starting temperature, and then to 300 K in a few ps. VASP, in r²SCAN+rVV10 without spin, then relaxed each glass's atoms and volume at 0 K. Springs kept the hot anions from pairing. So fast a quench leaves more disorder than a real glass has, and the composition may really crystallise or unmix.", "cell": "Number 2 of 6. One cell's values scatter about the glass's.", "atoms_in_the_cell": {"Al": 7, "Ba": 11, "O": 64, "Ta": 17}, "structure": {"method": "A learned potential's quench, last relaxed in r²SCAN+rVV10 by our DFT code.", "cubic_cell_side_angstrom": 11.667, "positions_angstrom": {"Al": [[11.09, 6.42, 4.49], [3.62, 10.01, 6.4], [10.72, 11.28, 5.28], [0.95, 3.47, 1.15], [11.54, 0.2, 11.18], [10.17, 3.04, 11.26], [3.31, 3.91, 7.68]], "Ba": [[4.17, 2.61, 1.89], [1.87, 1.54, 6.33], [0.42, 8.01, 10.97], [6.53, 3.92, 10.42], [8.77, 4.35, 2.45], [6.78, 8.13, 8.39], [5.28, 10.93, 3.48], [9.46, 1.54, 8.14], [2.3, 7.09, 7.7], [5.27, 7.12, 0.99], [6.92, 4.68, 6.22]], "O": [[10.84, 1.63, 10.52], [6.57, 2.86, 1.41], [6.68, 11.59, 5.75], [4.03, 0.01, 6.14], [4.32, 4.85, 0.07], [9.5, 4.54, 7.17], [1.92, 0.41, 8.75], [2.11, 3.12, 11.49], [3.74, 11.34, 10.52], [5.93, 10.3, 9.86], [2.5, 11.51, 2.78], [0.22, 7.07, 5.93], [9.51, 7.16, 4.84], [1.94, 9.94, 6.8], [1.88, 4.55, 6.84], [5.65, 1.9, 4.64], [6.87, 8.05, 5.6], [9.15, 7.37, 7.77], [11.46, 10.63, 9.95], [10.03, 9.7, 5.87], [10.86, 10.67, 3.46], [11.35, 11.18, 1.15], [8.53, 6.98, 2.27], [2.13, 9.33, 9.43], [11.54, 8.74, 8.07], [4.15, 9.01, 5.07], [0.37, 6.87, 3.12], [4.38, 9.28, 7.82], [2.54, 3.0, 9.05], [7.63, 5.6, 0.31], [0.45, 0.61, 4.6], [9.06, 2.37, 0.78], [7.63, 0.81, 2.99], [4.44, 8.01, 10.39], [11.49, 2.77, 7.22], [8.18, 3.23, 4.52], [5.46, 0.97, 8.53], [4.43, 2.02, 10.81], [8.49, 9.51, 3.24], [7.52, 5.62, 8.75], [8.65, 11.21, 0.89], [9.38, 0.75, 5.38], [6.06, 8.47, 3.14], [1.89, 5.95, 10.29], [7.36, 1.33, 10.63], [3.67, 6.62, 3.57], [4.31, 2.87, 6.74], [9.37, 3.92, 9.93], [2.39, 7.38, 1.11], [0.79, 2.07, 2.19], [4.67, 6.41, 6.31], [11.12, 4.1, 0.6], [2.0, 4.58, 2.08], [5.82, 0.28, 0.75], [4.1, 4.96, 8.85], [1.55, 0.64, 11.51], [7.34, 8.24, 11.3], [7.23, 2.17, 6.79], [11.38, 11.49, 7.07], [6.53, 6.15, 3.98], [11.19, 4.73, 4.9], [10.04, 8.61, 0.92], [11.38, 5.72, 8.31], [9.78, 6.72, 10.46]], "Ta": [[0.76, 0.29, 2.75], [3.03, 4.58, 10.44], [9.4, 5.51, 8.85], [2.09, 6.38, 2.56], [7.52, 1.27, 1.09], [5.7, 0.43, 10.38], [7.73, 1.47, 4.82], [5.11, 7.35, 4.81], [0.77, 10.5, 8.28], [2.65, 1.39, 10.26], [10.43, 8.11, 6.66], [7.79, 7.82, 3.85], [4.0, 9.58, 9.65], [8.62, 7.17, 0.26], [5.49, 1.26, 6.56], [9.72, 10.15, 1.93], [11.52, 4.51, 6.78]]}}, "density": {"method": "The volume that VASP's r²SCAN+rVV10 gave after the learned potential's quench.", "known_error": "It was 4% from the measured density (root mean square) in 45 oxide glasses and dense films.", "g_per_cm3": 6.06}, "thermal_conductivity": {"method": "Calculated by the harmonic theory of Allen and Feldman, in r²SCAN+rVV10 without spin, by our plane-wave PAW DFT code. That relaxed the cell's atoms again at its volume, to 0.003 eV/Å, and found its force constants by perturbation theory, at 500 eV and Γ. They were interpolated to 4×4×4 wavevectors, with the long-ranged forces of the Born charges. A mode's diffusivity sums its couplings to the others by the heat flux, and we gave that sum's delta function a Gaussian's standard deviation of 1 meV, which is four spacings of the lower half of the modes. The modes have Bose–Einstein statistics, and the structure is frozen at every temperature. Anharmonicity, the long free paths of sound waves, any electrons' heat and a film's interfaces are left out.", "known_error": "It usually reads low, and it failed its check on films. For about 55 bulk oxide glasses at room temperature, it gave a median 0.8 of the measured value, and 0.65 to 1.1 for eight in ten. About a quarter of those were measured as diffusivities, which we multiplied by our own heat capacities. For 19 oxide and nitride films the median was 0.8 too, but that range was 0.5 to 1.6, and it predicted the changes between one laboratory's films no better than assuming none. In–Zn and In–Ga–Zn oxides read 0.45 to 0.75, and no oxide of Hf or Zr could be checked. Other temperatures are nearly unchecked, and the cold values can be much lower still, as Si₃N₄'s was at 100 K.", "at_300_k_w_per_m_k": 0.507, "along_x_y_and_z_at_300_k_w_per_m_k": [0.512, 0.453, 0.556], "by_temperature_w_per_m_k": {"100 K": 0.288, "150 K": 0.369, "200 K": 0.429, "250 K": 0.474, "300 K": 0.507, "400 K": 0.552, "500 K": 0.578, "600 K": 0.594}}, "dielectric_response": {"method": "Perturbation theory in r²SCAN+rVV10 by our DFT code, on a shifted 2×2×2 mesh, with the ions' part from the harmonic modes at Γ. One soft mode can dominate that part in a cell.", "known_error": "These weren't themselves checked against measurements. In 356 oxide cells both constants were a median 2% above those of a method in VASP, whose static constant erred by about 25% against measured oxides. That one was 1.6 to 1.8 times too high for five of nine films with much La or Zr, and only 0.4 to 0.6 of the four highest measured constants, those of Nb₂O₅, SrTa₂O₆, LaLuO₃ and a bismuth borate.", "electronic_dielectric_constant": 3.39, "static_dielectric_constant": 13.1, "mean_born_charges_e": {"Al": 3.02, "Ba": 2.77, "O": -2.17, "Ta": 5.13}}, "run_times": ["r²SCAN+rVV10 relaxation, perturbation theory with a field and Allen–Feldman sums in our DFT code (99 atoms): 750 s on 16 vCPUs (AMD EPYC)."]}